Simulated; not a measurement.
{"formula": "Rb2LaBiSe4", "space_group": "P2/m", "property": "effective masses", "method": {"name": "r²SCAN+rVV10 without spin–orbit coupling or phonons, as the bare bands' conductivity masses, averaged over each edge's carriers at 300 K", "program": "The DFT code and BoltzTraP2 26.3.1", "known_error": "Without spin–orbit coupling, masses in compounds of Tl, Pb, Bi, Po or At can be far off, and in our tests on two lead chalcogenides were about four times the measured ones or more."}, "notes": ["A carrier's mass is the harmonic mean over directions.", "The distance to the next band is the least at one k-point, among the states within 0.1 eV of the edge.", "Spin–orbit coupling on its heavy atoms can change the masses markedly.", "Coordinates of k are in the reciprocal axes of the conventional cell.", "The remaining notes are on the crystal's structure and ground state.", "Without spin–orbit coupling, the gap in r²SCAN+rVV10 of a compound of Pb, Bi or Po can be far wider than the real one, as it is in PbTe and Bi₂Te₃.", "With spin–orbit coupling a gap in r²SCAN+rVV10 is usually too narrow, so it needn't be nearer the real one than the gap without."], "structure": {"cell": {"a": 7.557, "b": 4.369, "c": 8.3, "beta": 107.7}, "sites": [["Rb", "1a", 0, 0, 0], ["Rb", "1e", 0.5, 0.5, 0], ["La", "1f", 0, 0.5, 0.5], ["Bi", "1g", 0.5, 0, 0.5], ["Se", "2m", 0.2393, 0, 0.7057], ["Se", "2n", 0.269, 0.5, 0.295]], "relaxed_in": "r²SCAN+rVV10", "starting_structure": "a calculated one from the Alexandria database"}, "values": {"electron_mass_mₑ": 0.38, "electron_masses_by_direction_mₑ": {"along b": 0.18, "at 11° from the normal to the bc plane": 0.63, "at 11° from c": 1.5}, "electron_density_of_states_mass_mₑ": 0.59, "effective_density_of_conduction_states_at_300_K_per_cm3": 1.1e+19, "conduction_bottom_at": "zone-boundary point k = (0, 0, 0.5)", "distance_to_the_next_conduction_band_eV": 0.82, "hole_mass_mₑ": 1.0, "hole_masses_by_direction_mₑ": {"along a": 0.4, "along b": 3.0, "normal to the ab plane": 9.0}, "hole_density_of_states_mass_mₑ": 1.8, "effective_density_of_valence_states_at_300_K_per_cm3": 6.2e+19, "valence_top_at": "zone-boundary point k = (0, 0.5, 0.5)", "distance_to_the_next_valence_band_eV": 0.38}, "ground_state": {"method": "r²SCAN+rVV10", "program": "dft", "energy_above_hull_meV_per_atom": 3, "magnetic_order": "none"}, "run_times": {"this_property": ["r²SCAN+rVV10 single point with band energies, 6 runs (8 atoms, 36 k-points): from 7 s (bands at 63 k-points) to 22 s (bands at 320 k-points) on 16 vCPUs (Intel Xeon), summing to 97 s.", "BoltzTraP2, band interpolation and Boltzmann transport (8 atoms, 4 bands, 674 irreducible k-points): 27 s on 4 vCPUs (Intel Xeon).", "Together these used 28 vCPU-minutes."]}}